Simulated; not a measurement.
{"formula": "Ag2BeSiS4", "space_group": "I-4", "property": "point defect", "of": {"defect": "Be on Si's site"}, "method": {"name": "HSE06 supercell at one k-point, with the atoms held where r²SCAN left them after a search in PBEsol, and corrected for its size", "program": "VASP 6.6.1, with our DFT code for the band gap and the permittivities, and pydefect 0.10.1 for the correction", "known_error": "This sort of defect wasn't checked systematically, but donors' levels deeper than 0.1 eV were 0.3 eV from measured ones on average, and anion vacancies' 0.5 eV."}, "notes": ["Charges from +4 to −2 were calculated, in a supercell of 48 atoms whose images lie 10.1 Å apart. There, at one mean-value k-point, away from Γ, VASP relaxed 23 defect structures with PBEsol, and then, with r²SCAN, the best at each charge that the defect held. A relaxation stops, often at its first step in the second functional, once it is predicted to gain under 4 meV more in the first or 8 meV in the second, and that gain is counted. One that runs out of steps may have up to 50 meV left. The size correction (after Kumagai and Oba) uses a static permittivity of 8.1 to 8.6 by axis.", "This Be has no valence electron left to give once the defect's charge is −2, so at 0 the further holes are on the host's atoms. Only the nearest neighbours are listed, so longer bonds may be left out.", "The remaining notes are on the crystal's structure and ground state.", "r²SCAN puts Cu's and Ag's filled d levels too high, so such a compound's gap is typically 0.6 to 1.1 eV too narrow, and can close."], "caution": "Some of these results are doubtful; see the notes after them.", "values": {"host_band_gap_eV": 3.38, "stable_charges": [1, 0, -1, -2], "transition_levels": [{"charges": "+1/0", "above_valence_band_eV": 0.19, "below_conduction_band_eV": 3.19}, {"charges": "0/-1", "above_valence_band_eV": 0.89, "below_conduction_band_eV": 2.49}, {"charges": "-1/-2", "above_valence_band_eV": 1.0, "below_conduction_band_eV": 2.38}]}, "structure": {"cell": {"a": 5.63, "c": 9.646}, "sites": [["Ag", "2a", 0, 0, 0], ["Ag", "2c", 0, 0.5, 0.25], ["Be", "2b", 0, 0, 0.5], ["Si", "2d", 0, 0.5, 0.75], ["S", "8g", 0.1858, 0.25, 0.6232]], "relaxed_in": "r²SCAN", "starting_structure": "a calculated one from the Alexandria database"}, "ground_state": {"method": "r²SCAN", "program": "our DFT code", "energy_above_hull_meV_per_atom": 0, "magnetic_order": "none"}, "notes_on_the_results": {"notes": ["VASP then ran HSE06 on five of the defect's structures and on the perfect cell, with the atoms held. Those are the states that were stable in r²SCAN or might become so, and the hybrid hasn't tested any other charge. The valence-band top is the perfect cell's highest level, moved by r²SCAN's step from its k-point to the true top, and the gap of 3.4 eV is HSE06's by our DFT code.", "As the Fermi level rises through the gap, the defect's charge goes from +1 to 0, then −1, then −2. (+1/0) lies 0.19 eV above the valence-band top and 3.19 eV below the conduction-band bottom. (0/−1) lies 0.89 eV above the valence-band top and 2.49 eV below the conduction-band bottom. (−1/−2) lies 1.00 eV above the valence-band top and 2.38 eV below the conduction-band bottom.", "Counting from the valence-band top, the study from r²SCAN's energies, in the same gap, has (+1/−1) at 0.51 eV; (−1/−2) at 1.32 eV. Not all of that study's levels are settled.", "At a charge of −2, it has 4 S at 2.11 Å, where Si had 4 S at 2.14 Å. At a charge of −1, with one unpaired electron and 47% of the atoms' spin on two S and two Ag, it has 4 S at 2.08 to 2.11 Å, where Si had 4 S at 2.14 Å. At a charge of 0, it has 4 S at 2.01 to 2.26 Å, where Si had 4 S at 2.14 Å, and lies 0.4 Å off the site, and one S atom has moved 1.1 Å off its site, and two S have formed a bond of 2.14 Å. At a charge of +1, with one unpaired electron and 34% of the atoms' spin on two S and one Ag, it has 4 S at 2.00 to 2.25 Å, where Si had 4 S at 2.14 Å, and lies 0.4 Å off the site, and one S atom has moved 1.1 Å off its site, and two S have formed a bond of 2.09 Å.", "The charge −1 is stable by only 0.05 eV, which is within this method's error, so it may not be stable at all. HSE06 often makes so wide a gap too narrow, by a few tenths of an eV or, in the widest, by over 2 eV, so levels may lie further from one edge or both than is given, and one just inside the true gap may be missed."]}, "run_times": {"this_property": ["Our DFT code, r²SCAN single point (8 atoms, 4×4×4 k-mesh): 11 s on 4 vCPUs (AMD EPYC 7R43).", "Our DFT code, HSE06 single point with band energies (8 atoms, 4×4×4 k-mesh, bands at 1 k-point): 13 s on 16 vCPUs (AMD EPYC).", "Our DFT code, r²SCAN single point with band energies (8 atoms, 5×5×5 k-mesh, bands at 4 k-points): 7 s on 4 vCPUs (Intel Xeon 6975P-C).", "Our DFT code, r²SCAN DFPT Γ-point phonons, permittivity and Born charges with their ground state (8 atoms, 5×5×5 k-mesh, further k-points of its own for the field's response): 87 s on 4 vCPUs (Intel Xeon Platinum 8488C).", "pydefect, finite-size charge corrections, 32 runs: 2 to 4 s each on 4 vCPUs, summing to 73 s.", "Its runs, timed or not, include those on the perfect crystal, and the semilocal search for the defect's structures."]}}